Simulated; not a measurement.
{"formula": "C9H17CoN6", "space_group": "P-1", "property": "Bader charges", "method": {"name": "r²SCAN+rVV10, with Bader's analysis of the density", "program": "our DFT code", "known_error": "In our tests on over 100 crystals, our DFT code's and VASP's mean charges of an element differed by 0.01 e in the median, and by about 0.3 e at most, in perchlorates, where our DFT code's match a calculation with all the electrons."}, "notes": ["Sites are numbered by element in the order of the structure's list, and are given only where an element's atoms differ by 0.05 e or more.", "A Bader charge is not an oxidation state: in a salt it's usually smaller, and in an alloy it also counts how the atoms share the space.", "Our own script averages the atoms' charges, and gives any maximum of the density on a bond between two like atoms of a non-metal or metalloid to those atoms.", "The remaining notes are on the crystal's structure and ground state.", "In a crystal of molecules, the gap in r²SCAN+rVV10 was typically 35 to 45% narrower than by G₀W₀ in our tests."], "structure": {"cell": {"a": 6.505, "b": 7.057, "c": 13.989, "alpha": 77.82, "beta": 79.26, "gamma": 67.89}, "sites": [["Co", "2i", 0.236, 0.4507, 0.2178], ["C", "2i", 0.018, 0.5858, 0.7032], ["C", "2i", 0.0102, 0.7755, 0.0747], ["C", "2i", 0.0646, 0.141, 0.8292], ["C", "2i", 0.0524, 0.8097, 0.3321], ["C", "2i", 0.2396, 0.7027, 0.3963], ["C", "2i", 0.2932, 0.4712, 0.4221], ["C", "2i", 0.3204, 0.1866, 0.1871], ["C", "2i", 0.4724, 0.1364, 0.3734], ["C", "2i", 0.5023, 0.5241, 0.8579], ["N", "2i", 0.0833, 0.5478, 0.0992], ["N", "2i", 0.1201, 0.7519, 0.2327], ["N", "2i", 0.1717, 0.6113, 0.6521], ["N", "2i", 0.3357, 0.5133, 0.9017], ["N", "2i", 0.3648, 0.0271, 0.1621], ["N", "2i", 0.4016, 0.3603, 0.3371], ["H", "2i", 0.0027, 0.9783, 0.325], ["H", "2i", 0.0536, 0.4965, 0.8906], ["H", "2i", 0.0934, 0.2336, 0.6356], ["H", "2i", 0.1053, -0.0269, 0.8396], ["H", "2i", 0.1249, 0.1658, 0.9721], ["H", "2i", 0.1537, 0.8148, 0.0349], ["H", "2i", 0.1422, 0.4349, 0.4513], ["H", "2i", 0.2118, 0.1769, 0.7919], ["H", "2i", 0.1881, 0.4861, 0.0405], ["H", "2i", 0.1904, 0.7656, 0.4656], ["H", "2i", 0.2447, 0.811, 0.2015], ["H", "2i", 0.3248, 0.0937, 0.4004], ["H", "2i", 0.3904, 0.735, 0.3603], ["H", "2i", 0.407, 0.4082, 0.4789], ["H", "2i", 0.4244, 0.9007, 0.5672], ["H", "2i", 0.4319, 0.9492, 0.686], ["H", "2i", 0.4526, 0.6093, 0.6845]], "relaxed_in": "r²SCAN+rVV10", "starting_structure": "a measured one from the Crystallography Open Database"}, "values": {"mean_charges_e": {"Co": 1.14, "C": 0.45, "N": -1.27, "H": 0.14}, "charges_of_unlike_sites_e": {"C1": 0.82, "C2": 0.32, "C3": 0.31, "C4": 0.32, "C5": 0.01, "C6": 0.32, "C7": 0.85, "C8": 0.3, "C9": 0.84, "N1": -1.1, "N2": -1.09, "N3": -1.46, "N4": -1.46, "N5": -1.43, "N6": -1.07, "H1": 0.05, "H2": 0.47, "H3": 0.02, "H4": 0.05, "H5": 0.06, "H6": 0.05, "H7": 0.03, "H8": 0.05, "H9": 0.46, "H10": 0.04, "H11": 0.47, "H12": 0.03, "H13": 0.02, "H14": 0.03, "H15": 0.02, "H16": 0.06, "H17": 0.46}, "mean_basin_volumes_Å3": {"Co": 7.8, "C": 8.6, "N": 16.4, "H": 5.8}}, "ground_state": {"method": "r²SCAN+rVV10", "program": "our DFT code", "energy_above_hull_meV_per_atom": 147, "magnetic_order": "none"}, "notes_on_the_results": {"notes": ["The basins leave out 3% of the cell, where the density is under 0.001 electrons per bohr³.", "The remaining notes are on the crystal's structure and ground state.", "Its volume ends 6% smaller than in the measured structure from which it began. The calculation leaves out thermal and zero-point expansion."]}, "run_times": {"this_property": ["Our DFT code, r²SCAN+rVV10 single point with Bader charges (66 atoms, 80 k-points): 40 s on 16 vCPUs (AMD EPYC)."]}}